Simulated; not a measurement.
{"formula": "Ru2VGe", "space_group": "Fm-3m", "property": "relaxed structure and ground state", "method": {"name": "LAK", "program": "VASP 6.6.1", "in_general": "The crystal is relaxed with density functional theory in VASP, a plane-wave PAW code, using LAK, a meta-GGA functional, with spin. DFT starts from a learned potential's guess (PET-MAD or PET-OMat) where that lies near the starting structure, and from the starting structure too where the guess goes far. A few collinear magnetic orders are tried wherever a moment survives, and the relaxation keeps the starting symmetry unless such an order lowers it. All this is at 0 K, for perfectly ordered crystals, without zero-point energy, spin–orbit coupling, a Hubbard U or long-range dispersion forces. VASP gives the energies, forces and stresses, and our own optimiser moves the atoms and the cell, with the stress corrected for the finite cutoff."}, "values": {"volume_Å3_per_atom": 13.85, "density_g_per_cm3": 9.76, "formation_energy_eV_per_atom": -0.447, "band_gap_eV": 0.0, "magnetic_order": "antiferromagnetic", "net_spin_moment_μB_per_formula_unit": 0.0, "largest_atomic_spin_moment_μB": 1.06}, "structure": {"cell": {"a": 6.052}, "sites": [["Ru", "8c", 0.25, 0.25, 0.25], ["V", "4a", 0, 0, 0], ["Ge", "4b", 0.5, 0.5, 0.5]], "relaxed_in": "LAK", "starting_structure": "a calculated one from the Materials Project", "before_relaxation": {"space_group": "Fm-3m", "cell": {"a": 5.99}, "sites": [["Ru", "8c", 0.25, 0.25, 0.25], ["V", "4a", 0, 0, 0], ["Ge", "4b", 0.5, 0.5, 0.5]]}}, "notes_on_the_results": {"notes": ["Relaxed Ru₂VGe: space group Fm-3m, 4 atoms in the primitive cell, 13.85 Å³ per atom, 9.76 g/cm³", "Neighbours: Ru has 4 V at 2.62 Å, 4 Ge at 2.62 Å and 6 Ru at 3.03 Å. V has 8 Ru at 2.62 Å and 6 Ge at 3.03 Å. Ge has 8 Ru at 2.62 Å and 6 V at 3.03 Å.", "Formation energy: −0.447 eV per atom, from hcp Ru (space group P6_3/mmc), bcc V (space group Im-3m, antiferromagnetic in LAK, unlike the real metal) and Ge (space group Fd-3m).", "Magnetism: antiferromagnetic, with no net moment. Spins are opposed in 2/3 of the V–V pairs at 4.28 Å and in none at 6.05 Å. The spins form alternating (100) layers, 3.0 Å apart. The moments within atomic spheres, whose radii are about 0.4 of each atom's shortest bond and so grow with it, are V ±1.06 μB.", "This is the lowest state found from five collinear starts. On the structure relaxed from parallel spins, rougher runs with fewer k-points give the states these energies in meV per V, by the share of V–V pairs that are opposed: this order (2/3 at 4.28 Å and none at 6.05 Å), −44; 2/3 at 4.28 Å and 1/3 at 6.05 Å, −36; parallel, 0; half at 4.28 Å and all at 6.05 Å, +48. With the full k-points, and relaxed only where that promised a gain, this state lies 48 meV per V below parallel spins. Relaxing this order promised next to no gain, so its structure is the one to which the parallel start relaxed. The list leaves out the state without moments, which lies at +259.", "Band gap (LAK): none, so it is a metal. Its electrons could fill whole bands, but these overlap the next by at least 0.75 eV. The density of states at the Fermi level, averaged over about 0.1 eV, is 0.22 per eV per atom."]}, "run_times": {"this_calculation": ["The learned potential PET-OMat, first guess at the structure, which DFT may not use (4 atoms): 8 s on 4 vCPUs (Intel Xeon).", "VASP, LAK single point, 7 runs (light settings): from 35 s (4 atoms, 432 k-points) to 25 min (16 atoms, 128 k-points, spin-polarised) on 4 vCPUs (Intel Xeon), summing to 37 min.", "VASP, LAK single point (8 atoms, 392 k-points, spin-polarised): 3.4 min on 16 vCPUs (Intel Xeon).", "The learned potential PET-OMat, finite-difference Hessian to precondition DFT's relaxation, 2 runs (4 atoms): 7 to 8 s each on 4 vCPUs (AMD EPYC).", "VASP, LAK relaxation (4 atoms, 7×7×7 k-mesh, spin-polarised, 3 steps): 3.2 min on 4 vCPUs (Intel Xeon).", "VASP, LAK relaxation (4 atoms, 2,000 k-points, spin-polarised, 3 steps): 3.9 min on 16 vCPUs (Intel Xeon).", "VASP, LAK single point with band energies (8 atoms, 392 k-points, bands at 100 k-points, spin-polarised): 7.0 min on 16 vCPUs (Intel Xeon).", "Together these used 6.5 vCPU-hours."]}}